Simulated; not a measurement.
{"material": "amorphous Be₀.₈Si₀.₂O₁.₂ on Si", "family": "amorphous insulators on silicon, germanium and other cubic channels", "design": {"channel": "Si", "host": "Be", "guest": "Si", "share": 0.2, "nitrogen": 0}, "what": "one cell of amorphous Be₀.₈Si₀.₂O₁.₂", "formula": "Be52O78Si13", "method": "Quenched from the melt with the learned potential PET-MAD, which also gave the vibrations, and relaxed with its cell in r²SCAN (our DFT code). The gap with vibrations is from one snapshot, so its difference from the gap at rest is noisy. A gap is at Γ. It passes over one filled level for every 20 anions, and up to as many empty ones that are spread over fewer than ten atoms. The optical permittivity is from r²SCAN in VASP.", "check_against_measurements": {"summary": "This method failed its check, against internal photoemission from one group on 12 channels and photoemission from seven groups on silicon. Between channels, a change in the insulator's conduction edge over the channel's valence edge was 0.68 eV off (root mean square), where 0.5 was allowed and predicting no change gives 0.70. A change of insulator was 0.69 eV off for electrons, against 0.64, and 0.87 for holes, against 0.92. Without silica, both were about twice as far off as predicting no change. Against internal photoemission, the conduction edges of insulators other than silica lay 0.5 eV too low on silicon, on average, and 0.5 eV too high on germanium. Barriers for holes were 0.7 eV too high on average, and Al₂O₃'s and HfO₂'s on silicon 0.9 to 2.3 eV too high. Nine of the alloy channels weren't compared, SiGe among them. The channel's gap, which the barrier for electrons subtracts, is unchecked, as are the density, the permittivity and the bonds.", "properties": {}}, "caveats": ["By our own rule, a cell is partly crystallised if its cations' strongest Bragg peak is over half a perfect crystal's. Glassy ones have 0.15 to 0.4 of it, and some lie between.", "The hybrid's gaps of these glasses can miss those of real films by about 2 eV either way. Silica's is 9.9 eV against a measured 8.9 (Afanas'ev and Stesmans, 2000)."], "quench_ps": 14.7, "partly_crystallised": false, "density_g_cm3": 2.393, "optical_permittivity_zz": 2.515, "gap_ev": {"r2scan": 5.176, "hse06": 6.335, "dielectric_dependent_pbe0": 8.57, "dielectric_dependent_pbe0_with_vibrations": 8.365}, "cations": {"Be": {"anions_around": 3.596, "median_bond_angstrom": 1.61}, "Si": {"anions_around": 4.077, "median_bond_angstrom": 1.633}}, "largest_force_left_ev_angstrom": 0.043, "structure_from_learned_potential": {"lattice_angstrom": [[11.325, 0.0, 0.0], [0.0, 11.325, 0.0], [0.0, 0.0, 11.325]], "sites_fractional": [["Be", 0.7364, 0.0828, 0.416], ["O", 0.8167, 0.1537, 0.7269], ["O", 0.0767, 0.5669, 0.985], ["O", 0.2185, 0.7562, 0.0683], ["O", 0.9405, 0.0059, 0.5862], ["Be", 0.9389, 0.9737, 0.3015], ["O", 0.1805, 0.7992, 0.863], ["Be", 0.2347, 0.6935, 0.7976], ["Be", 0.3313, 0.0558, 0.868], ["O", 0.6825, 0.5161, 0.4045], ["Be", 0.4779, 0.8643, 0.9608], ["O", 0.3163, 0.092, 0.7344], ["O", 0.1863, 0.5101, 0.3603], ["Be", 0.2016, 0.7554, 0.2093], ["O", 0.1459, 0.9923, 0.9856], ["O", 0.6605, 0.6712, 0.0363], ["O", 0.3457, 0.3116, 0.1378], ["O", 0.185, 0.8536, 0.3096], ["Be", 0.1433, 0.5464, 0.2314], ["Si", 0.7683, 0.5819, 0.0653], ["O", 0.7243, 0.8076, 0.2718], ["Be", 0.12, 0.3019, 0.8713], ["Be", 0.4701, 0.3683, 0.3521], ["Si", 0.437, 0.9626, 0.1669], ["Be", 0.8173, 0.522, 0.422], ["O", 0.9524, 0.7444, 0.8903], ["O", 0.9523, 0.8382, 0.3232], ["O", 0.7556, 0.4073, 0.7505], ["Be", 0.2964, 0.8076, 0.3702], ["O", 0.7159, 0.0119, 0.5397], ["O", 0.6868, 0.1225, 0.9257], ["Be", 0.6565, 0.0398, 0.0521], ["Be", 0.4026, 0.4658, 0.5682], ["O", 0.4811, 0.5057, 0.0818], ["Si", 0.2348, 0.8728, 0.9805], ["O", 0.9967, 0.7781, 0.6798], ["Be", 0.5333, 0.6516, 0.1174], ["O", 0.5693, 0.3431, 0.2478], ["O", 0.1651, 0.3994, 0.7794], ["Be", 0.5993, 0.4856, 0.505], ["O", 0.637, 0.1617, 0.1248], ["O", 0.3572, 0.9227, 0.9066], ["O", 0.4206, 0.0886, 0.2426], ["Si", 0.0615, 0.1268, 0.2506], ["Si", 0.6917, 0.869, 0.5341], ["Be", 0.9639, 0.0788, 0.4811], ["O", 0.1928, 0.1464, 0.1961], ["O", 0.6141, 0.5411, 0.6331], ["Be", 0.8235, 0.0806, 0.6076], ["O", 0.3755, 0.3754, 0.9132], ["O", 0.4749, 0.8714, 0.264], ["Be", 0.8521, 0.3033, 0.7402], ["Be", 0.2285, 0.0658, 0.0752], ["O", 0.8887, 0.6518, 0.1034], ["O", 0.1585, 0.3328, 0.9996], ["O", 0.9607, 0.3384, 0.6585], ["O", 0.6062, 0.1431, 0.3665], ["O", 0.4678, 0.9277, 0.6588], ["Si", 0.321, 0.5681, 0.3626], ["O", 0.7931, 0.6421, 0.7544], ["Be", 0.3385, 0.7044, 0.5867], ["O", 0.9911, 0.2502, 0.2823], ["Be", 0.3042, 0.461, 0.8095], ["O", 0.3838, 0.2473, 0.364], ["Be", 0.393, 0.0376, 0.6357], ["O", 0.8041, 0.0135, 0.3182], ["Be", 0.5756, 0.7863, 0.3088], ["Be", 0.5833, 0.6936, 0.9272], ["Si", 0.5354, 0.8174, 0.7196], ["Be", 0.9887, 0.919, 0.6739], ["O", 0.2887, 0.5962, 0.8872], ["O", 0.3047, 0.953, 0.1127], ["O", 0.8402, 0.5213, 0.5642], ["Be", 0.6413, 0.2278, 0.0085], ["O", 0.7692, 0.9694, 0.0933], ["O", 0.8138, 0.5057, 0.9578], ["O", 0.6218, 0.3604, 0.9856], ["Be", 0.7533, 0.9324, 0.2212], ["Be", 0.9038, 0.266, 0.3963], ["O", 0.4549, 0.7026, 0.6856], ["Be", 0.764, 0.3988, 0.8963], ["Be", 0.5079, 0.4436, 0.9509], ["Be", 0.9447, 0.4347, 0.5512], ["O", 0.2362, 0.5211, 0.1221], ["Si", 0.4622, 0.1273, 0.3819], ["O", 0.0335, 0.9562, 0.7912], ["Be", 0.1114, 0.4595, 0.063], ["O", 0.3904, 0.4758, 0.7015], ["Be", 0.4971, 0.5671, 0.7251], ["Si", 0.835, 0.7617, 0.3532], ["Be", 0.3642, 0.4596, 0.1564], ["Be", 0.8908, 0.0214, 0.0673], ["Be", 0.079, 0.7715, 0.3504], ["O", 0.5756, 0.8442, 0.4534], ["O", 0.524, 0.5692, 0.8686], ["O", 0.853, 0.2866, 0.8897], ["Be", 0.5972, 0.4178, 0.1315], ["O", 0.3458, 0.8137, 0.4958], ["Be", 0.1977, 0.1627, 0.7168], ["O", 0.3506, 0.5797, 0.5023], ["O", 0.3111, 0.1495, 0.977], ["O", 0.3144, 0.6904, 0.2927], ["O", 0.2194, 0.6915, 0.6645], ["O", 0.9815, 0.0378, 0.171], ["O", 0.4943, 0.4046, 0.4877], ["Be", 0.1213, 0.5645, 0.4685], ["Be", 0.9678, 0.6463, 0.9818], ["Be", 0.6462, 0.558, 0.2825], ["O", 0.5649, 0.818, 0.8593], ["Be", 0.4533, 0.8958, 0.5076], ["Be", 0.9627, 0.612, 0.2134], ["Si", 0.3001, 0.2919, 0.0038], ["O", 0.0885, 0.6945, 0.4731], ["Be", 0.9877, 0.3873, 0.2842], ["Si", 0.7516, 0.5336, 0.679], ["O", 0.0263, 0.4706, 0.1904], ["O", 0.1738, 0.2433, 0.6094], ["O", 0.9132, 0.4025, 0.4037], ["Be", 0.2018, 0.6207, 0.0128], ["O", 0.5602, 0.6578, 0.2541], ["Be", 0.0481, 0.8239, 0.829], ["O", 0.5307, 0.9635, 0.056], ["O", 0.0859, 0.4702, 0.5609], ["O", 0.4213, 0.0464, 0.4918], ["O", 0.8533, 0.1707, 0.4737], ["O", 0.0857, 0.6737, 0.2376], ["O", 0.7102, 0.4996, 0.1704], ["O", 0.9184, 0.0738, 0.9433], ["O", 0.7992, 0.7868, 0.4888], ["Be", 0.0563, 0.0529, 0.8825], ["O", 0.8726, 0.6236, 0.3333], ["Be", 0.6123, 0.2176, 0.2421], ["O", 0.1111, 0.1757, 0.8258], ["Si", 0.1063, 0.3592, 0.6524], ["Si", 0.8179, 0.1481, 0.8718], ["O", 0.6674, 0.8233, 0.6657], ["O", 0.0415, 0.0553, 0.3743], ["O", 0.3958, 0.4716, 0.2925], ["O", 0.4566, 0.7272, 0.0171], ["Be", 0.3256, 0.2116, 0.236], ["Be", 0.9009, 0.7155, 0.7691], ["Be", 0.4121, 0.6215, 0.9412], ["Be", 0.1007, 0.7242, 0.6055]]}, "structure_after_r2scan": {"lattice_angstrom": [[11.242, 0.011, 0.122], [0.011, 11.357, 0.041], [0.122, 0.041, 11.315]], "sites_fractional": [["Be", 0.734, 0.0828, 0.4163], ["O", 0.8128, 0.1545, 0.7262], ["O", 0.08, 0.5686, 0.9847], ["O", 0.2197, 0.7566, 0.0663], ["O", 0.9375, 0.0069, 0.5855], ["Be", 0.939, 0.9743, 0.2994], ["O", 0.1819, 0.8021, 0.861], ["Be", 0.2347, 0.6955, 0.7955], ["Be", 0.3315, 0.0564, 0.868], ["O", 0.6834, 0.5173, 0.4061], ["Be", 0.479, 0.8618, 0.9637], ["O", 0.3164, 0.0929, 0.7354], ["O", 0.1843, 0.509, 0.3604], ["Be", 0.205, 0.7527, 0.2081], ["O", 0.1465, 0.9944, 0.9826], ["O", 0.6633, 0.6691, 0.034], ["O", 0.3483, 0.3101, 0.1375], ["O", 0.1915, 0.8512, 0.3069], ["Be", 0.145, 0.5465, 0.231], ["Si", 0.7717, 0.581, 0.0645], ["O", 0.7233, 0.8088, 0.2707], ["Be", 0.1186, 0.3029, 0.8742], ["Be", 0.4719, 0.3665, 0.3545], ["Si", 0.4306, 0.9589, 0.1712], ["Be", 0.8185, 0.5245, 0.424], ["O", 0.9531, 0.7471, 0.8907], ["O", 0.954, 0.8391, 0.3182], ["O", 0.7542, 0.4089, 0.7534], ["Be", 0.3118, 0.8084, 0.3585], ["O", 0.7127, 0.0125, 0.5407], ["O", 0.6836, 0.1192, 0.9265], ["Be", 0.6554, 0.0377, 0.0541], ["Be", 0.4014, 0.4644, 0.5687], ["O", 0.4871, 0.5023, 0.0855], ["Si", 0.2347, 0.8739, 0.9791], ["O", 0.9942, 0.7814, 0.6796], ["Be", 0.5337, 0.6473, 0.118], ["O", 0.5739, 0.3416, 0.2505], ["O", 0.1635, 0.4014, 0.7819], ["Be", 0.6, 0.4837, 0.5073], ["O", 0.6336, 0.1598, 0.1256], ["O", 0.3605, 0.9233, 0.907], ["O", 0.4185, 0.0845, 0.2457], ["Si", 0.0598, 0.1291, 0.2481], ["Si", 0.6906, 0.87, 0.5323], ["Be", 0.9611, 0.0795, 0.4793], ["O", 0.1931, 0.1483, 0.1943], ["O", 0.6143, 0.5414, 0.6338], ["Be", 0.8195, 0.0821, 0.6077], ["O", 0.3767, 0.3791, 0.9152], ["O", 0.4565, 0.8641, 0.2713], ["Be", 0.8499, 0.3045, 0.7419], ["Be", 0.2282, 0.0673, 0.0729], ["O", 0.8907, 0.6523, 0.1027], ["O", 0.1583, 0.3327, 0.0018], ["O", 0.9606, 0.3378, 0.6594], ["O", 0.6039, 0.1411, 0.3674], ["O", 0.464, 0.9249, 0.6588], ["Si", 0.3207, 0.565, 0.3621], ["O", 0.7909, 0.6436, 0.7572], ["Be", 0.3358, 0.7031, 0.583], ["O", 0.9881, 0.2517, 0.2807], ["Be", 0.3042, 0.4622, 0.8105], ["O", 0.3824, 0.2462, 0.3642], ["Be", 0.3921, 0.0366, 0.6367], ["O", 0.8034, 0.0135, 0.3186], ["Be", 0.571, 0.7852, 0.31], ["Be", 0.5873, 0.692, 0.9259], ["Si", 0.5325, 0.8156, 0.7201], ["Be", 0.988, 0.9221, 0.6728], ["O", 0.2897, 0.5993, 0.8847], ["O", 0.3014, 0.9541, 0.112], ["O", 0.8414, 0.5235, 0.5659], ["Be", 0.6389, 0.2255, 0.0084], ["O", 0.7697, 0.9698, 0.0941], ["O", 0.8181, 0.5021, 0.9589], ["O", 0.6253, 0.3589, 0.9842], ["Be", 0.753, 0.9338, 0.2222], ["Be", 0.9003, 0.2681, 0.3965], ["O", 0.452, 0.7015, 0.6872], ["Be", 0.761, 0.3972, 0.9008], ["Be", 0.51, 0.4444, 0.9528], ["Be", 0.9454, 0.4352, 0.553], ["O", 0.2391, 0.5203, 0.1209], ["Si", 0.4587, 0.1255, 0.3832], ["O", 0.0371, 0.9591, 0.7872], ["Be", 0.1128, 0.4608, 0.0632], ["O", 0.3908, 0.4753, 0.7019], ["Be", 0.4968, 0.5663, 0.7247], ["Si", 0.8353, 0.763, 0.3502], ["Be", 0.3669, 0.4575, 0.1572], ["Be", 0.8917, 0.0216, 0.0658], ["Be", 0.0826, 0.7727, 0.3497], ["O", 0.5753, 0.8471, 0.4511], ["O", 0.5256, 0.5694, 0.8683], ["O", 0.8506, 0.284, 0.8899], ["Be", 0.6003, 0.4174, 0.1345], ["O", 0.3472, 0.8096, 0.4912], ["Be", 0.1996, 0.1657, 0.7172], ["O", 0.3491, 0.5771, 0.5016], ["O", 0.313, 0.151, 0.976], ["O", 0.3167, 0.6842, 0.2878], ["O", 0.2161, 0.6917, 0.6633], ["O", 0.9815, 0.0411, 0.1682], ["O", 0.4953, 0.4018, 0.4899], ["Be", 0.1202, 0.5662, 0.4687], ["Be", 0.9726, 0.6499, 0.9821], ["Be", 0.6481, 0.559, 0.284], ["O", 0.5654, 0.8166, 0.8589], ["Be", 0.4506, 0.894, 0.5084], ["Be", 0.9642, 0.6127, 0.2125], ["Si", 0.3011, 0.2924, 0.0046], ["O", 0.087, 0.6956, 0.4723], ["Be", 0.9888, 0.3881, 0.2846], ["Si", 0.7513, 0.5351, 0.6819], ["O", 0.0272, 0.4718, 0.1902], ["O", 0.1787, 0.2483, 0.6105], ["O", 0.9152, 0.4035, 0.4061], ["Be", 0.2046, 0.6219, 0.012], ["O", 0.5609, 0.6579, 0.2548], ["Be", 0.0493, 0.827, 0.8261], ["O", 0.5311, 0.9563, 0.0636], ["O", 0.0861, 0.4731, 0.5639], ["O", 0.4171, 0.0447, 0.4937], ["O", 0.8501, 0.1714, 0.4733], ["O", 0.0873, 0.6733, 0.2369], ["O", 0.7126, 0.5, 0.1717], ["O", 0.9174, 0.0722, 0.9403], ["O", 0.7993, 0.7884, 0.4861], ["Be", 0.0568, 0.0544, 0.8798], ["O", 0.8726, 0.6249, 0.3324], ["Be", 0.6135, 0.216, 0.2434], ["O", 0.1112, 0.1783, 0.8268], ["Si", 0.107, 0.3617, 0.6546], ["Si", 0.8159, 0.1462, 0.8707], ["O", 0.665, 0.8209, 0.6631], ["O", 0.0399, 0.0557, 0.3716], ["O", 0.3963, 0.4672, 0.2938], ["O", 0.4568, 0.7243, 0.0183], ["Be", 0.326, 0.2113, 0.2362], ["Be", 0.8992, 0.7178, 0.7714], ["Be", 0.4123, 0.6261, 0.9356], ["Be", 0.0982, 0.7256, 0.604]]}, "run_times": ["r²SCAN and HSE06 on the channel's crystal in our DFT code (8 atoms): 26 s on 16 vCPUs (Intel Xeon).", "melt, quench and vibrations of the glass with PET-MAD, 6 runs (143 atoms): 2,353 to 3,556 s each on 4 vCPUs (AMD EPYC).", "r²SCAN relaxation of the glass in our DFT code, 6 runs (143 atoms): 131 to 321 s each on 16 vCPUs (AMD EPYC, Intel Xeon).", "levels of the glass in our DFT code, once with HSE06 and twice with dielectric-dependent PBE0, 6 runs (143 atoms): 154 to 404 s each on 16 vCPUs (AMD EPYC, Intel Xeon).", "melt and quench of the insulator on the channel with PET-MAD, 10 runs (258 atoms): 730 to 1,785 s each on 16 vCPUs (AMD EPYC, Intel Xeon).", "r²SCAN relaxation of the stack in our DFT code, 10 runs (258 atoms): 112 to 504 s each on 16 vCPUs (AMD EPYC, Intel Xeon)."]}